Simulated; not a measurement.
{"material": "NbGe₂ on CdSe(10-10)", "family": "semiconductors under one contact", "design": {"semiconductor": "CdSe", "face": "(10-10)", "contact": "NbGe2"}, "name": "NbGe₂ on CdSe(10-10)", "semiconductor": "CdSe", "semiconductor_face": "(10-10)", "contact": "NbGe2", "contact_structure": "CrSi₂ type", "contact_space_group": "P6_222", "spin": "none, so any magnetic order is left out", "terminating_element": null, "segregated_element": null, "method": "Periodic cells of alternating semiconductor and contact, each with two interfaces and its own orientation of the contact, which takes the strain. The learned potential PET-MAD chose each cell's endings and arrangement. Our DFT code then relaxed all but the semiconductor's middle in r²SCAN (PAW, 480 eV). A barrier joins r²SCAN's Fermi level to the bulk's HSE06 band edges through the electrostatic potential in that middle, with spin–orbit coupling in the valence edge. It and the interface energy are means of the cell's two interfaces. The interface energy is against the bulk semiconductor and the strained contact, whose strain energy is the learned potential's, at the chemical potentials given, which are in the middle of any range that is left free, and against the pure element for any added atoms. That with no reservoir has each cell at the potentials that favour it least, of those that the two crystals allow. A relaxation has settled once its forces are under 0.12 eV/Å and the next step promises under 0.03 eV, or once they are under 0.35 eV/Å and two steps have gained under 0.03 eV.", "check_against_measurements": {"summary": "The calculated electron barriers were compared with 84 published values, for cleanly laid metals and a few silicides on 16 semiconductors, and their difference between two semiconductors under one contact was 0.42 eV off (root mean square), or 0.38 eV without two partly finished cases. Diamond, SiC, GaN and ZnO were then set aside, as their barriers had been 0.6 to 1.2 eV off in separate checks of changing the contact, and on the other eleven it was 0.30 eV off, against 0.58 eV for predicting none, with barriers that were 0.16 eV too low on average, and nearly 0.4 eV on ZnS, ZnTe and CdTe. The difference between two contacts on one III–V crystal was worse than predicting none, and so was that between two nitrides or other such compounds on Si or Ge. On Ge, counting a later comparison, six of the seven contacts that were calculated under 0.35 eV measure 0.49 to 0.60. The ordered alloys, InAs, GaSb, AlSb, AlP, BP, BAs, BeTe, CdSe, the polar faces of CdS, compound contacts on any of these but Si and Ge, hole barriers, interface energies and the effect of changing the face are unchecked.", "properties": {"electron barrier": {"bar": "missed, with an error in a change of 0.42 eV, against a bar of 0.40 and 1.50 for predicting no change, once two partly finished cases are counted", "least_change_taken_as_resolved": "0.45 eV"}}, "failed": {"a barrier's change between two contacts on one III–V crystal": "an error in a change of 0.22 eV, against a bar of 0.40 and 0.17 for predicting no change", "a barrier's change between two nitrides or other such compounds on Si or Ge": "an error in a change of 0.36 eV, against a bar of 0.40 and 0.26 for predicting no change"}}, "notes": ["with one cell, the barrier is that of the arrangement found, and another search could give a different one", "every interface is clean and at 0 K; the search lets the outer 3 to 4 Å of each crystal mix, which for a reactive metal can take up most or all of the contact, as that may be only 11 Å thick", "the search is short and can miss the lowest arrangement, and the barriers have no image lowering or band bending", "the k-mesh is shifted to leave out the zone's centre, so states at a band's very edge aren't sampled; a negative barrier means that the Fermi level lies in the band, and its size is rough", "VASP supplied the band edges' small steps from the k-mesh to the true extrema, and the spin–orbit shift"], "caution": "Some of these results are doubtful; see the notes after them.", "electron_barrier_eV": -0.28, "hole_barrier_eV": 1.7, "hse06_band_gap_eV": 1.41, "interface_energy_J_per_m2": 1.15, "interface_energy_with_no_reservoir_J_per_m2": 1.68, "values_are": "means over the cells", "cells_without_a_result": 0, "barrier_standard_error_eV": 0.14, "barrier_standard_error_is": "from the 0.14 eV by which such a contact's cells usually scatter", "chemical_potentials_against_the_elements_eV": {"Cd": -0.76, "Se": -0.76, "Nb": -0.49, "Ge": -0.25}, "cells": [{"contact_face": "(0001)", "contact_strains_percent": [0.8, -5.1], "area_angstrom2": 61.6, "formula": "Cd25Ge48Nb26Se29", "electron_barrier_eV": -0.28, "hole_barrier_eV": 1.7, "interface_energy_J_per_m2": 1.15, "depth_of_the_deepest_atom_whose_bonding_differs_from_the_bulks_angstrom": 4.4, "k_mesh": [4, 4, 1], "largest_force_eV_per_angstrom": 0.053, "relaxation_settled": true, "thickest_mixed_layer_angstrom": 0.5, "contact_atoms": 74, "contact_atoms_over_3.6_angstrom_from_the_semiconductors": 57, "structure_from_the_learned_potential": {"lattice_angstrom": [[4.346, 7.089, 0.0], [-4.346, 7.089, 0.0], [-1.641, 1.037, 44.401]], "species": ["Ge", "Ge", "Ge", "Ge", "Ge", "Ge", "Nb", "Nb", "Nb", "Nb", "Nb", "Nb", "Ge", "Ge", "Ge", "Ge", "Ge", "Ge", "Se", "Nb", "Cd", "Se", "Se", "Cd", "Cd", "Se", "Se", "Se", "Se", "Cd", "Cd", "Cd", "Se", "Cd", "Se", "Cd", "Se", "Cd", "Se", "Cd", "Se", "Cd", "Se", "Cd", "Se", "Cd", "Se", "Cd", "Se", "Cd", "Se", "Cd", "Se", "Cd", "Se", "Cd", "Se", "Cd", "Se", "Cd", "Se", "Cd", "Se", "Cd", "Se", "Se", "Cd", "Se", "Cd", "Cd", "Se", "Se", "Se", "Nb", "Ge", "Ge", "Ge", "Ge", "Nb", "Ge", "Nb", "Ge", "Nb", "Ge", "Ge", "Ge", "Nb", "Ge", "Nb", "Ge", "Ge", "Nb", "Ge", "Ge", "Ge", "Nb", "Nb", "Nb", "Ge", "Ge", "Ge", "Ge", "Ge", "Ge", "Ge", "Ge", "Ge", "Nb", "Nb", "Nb", "Nb", "Nb", "Nb", "Ge", "Ge", "Ge", "Ge", "Ge", "Ge", "Ge", "Ge", "Ge", "Nb", "Nb", "Nb", "Ge", "Ge", "Ge"], "cartesian_positions_angstrom": [[2.844, 8.074, -16.736], [-2.839, 8.116, -16.729], [-1.456, 10.44, -16.708], [1.457, 10.474, -16.709], [-1.482, 5.716, -16.663], [1.487, 5.75, -16.661], [0.003, 12.826, -16.708], [-0.001, 3.365, -16.669], [-0.002, 8.094, -16.677], [-0.004, 0.981, -14.624], [-0.001, 10.437, -14.466], [0.002, 5.768, -14.439], [1.527, 3.429, -14.393], [-1.524, 3.42, -14.395], [-2.88, 5.774, -14.335], [2.884, 5.761, -14.335], [1.483, 8.107, -14.306], [-1.482, 8.099, -14.306], [-0.004, 2.439, -12.516], [0.001, 8.019, -12.045], [0.02, 13.8, -11.898], [-0.003, 10.755, -11.821], [-0.013, 5.495, -11.78], [1.892, 3.722, -10.669], [-1.902, 3.686, -10.663], [2.177, 7.947, -10.636], [-2.178, 7.976, -10.63], [-2.146, 4.412, -8.153], [2.141, 4.415, -8.15], [-2.126, 7.063, -8.113], [2.124, 7.064, -8.106], [-0.001, 3.495, -6.853], [-0.001, 0.841, -6.933], [-0.002, 10.658, -6.896], [-0.004, 8.003, -6.882], [0.0, 14.177, -4.391], [0.0, 11.513, -4.391], [0.0, 7.088, -4.391], [0.0, 4.424, -4.391], [-2.173, 10.633, -3.136], [-2.173, 7.968, -3.136], [2.173, 10.633, -3.136], [2.173, 7.968, -3.136], [-2.173, 7.088, -0.627], [-2.173, 4.424, -0.627], [2.173, 7.088, -0.627], [2.173, 4.424, -0.627], [0.0, 10.633, 0.627], [0.0, 7.968, 0.627], [0.0, 3.544, 0.627], [0.0, 0.879, 0.627], [0.0, 7.088, 3.136], [0.0, 4.424, 3.136], [0.0, 14.177, 3.136], [0.0, 11.513, 3.136], [2.173, 10.633, 4.391], [2.173, 7.968, 4.391], [-2.173, 10.633, 4.391], [-2.173, 7.968, 4.391], [2.224, 7.089, 6.897], [2.309, 4.414, 6.905], [-2.175, 7.113, 6.881], [-2.332, 4.429, 6.922], [-0.014, 3.445, 7.447], [0.017, 7.776, 8.197], [0.029, 0.963, 8.197], [-0.004, 10.433, 8.404], [-0.415, 12.052, 10.451], [-0.242, 6.544, 10.606], [0.048, 1.793, 10.784], [-1.268, 4.151, 11.374], [-1.62, 8.715, 11.508], [2.021, 7.753, 11.631], [0.547, 10.289, 11.8], [-0.284, 11.625, 13.839], [1.275, 4.438, 13.912], [-3.107, 6.768, 13.937], [-0.089, 2.032, 14.01], [-1.621, 4.391, 14.025], [-0.18, 6.716, 14.051], [-1.622, 9.106, 14.093], [1.206, 9.139, 14.107], [2.667, 6.834, 14.143], [1.209, 11.511, 16.221], [-0.145, 4.393, 16.244], [-0.127, 13.837, 16.27], [2.717, 4.412, 16.292], [1.234, 2.064, 16.292], [2.712, 9.137, 16.31], [1.218, 6.774, 16.315], [-0.18, 9.12, 16.314], [-1.65, 6.764, 16.349], [1.95, 3.224, 18.574], [1.958, 7.943, 18.581], [-2.402, 5.559, 18.571], [0.537, 10.313, 18.577], [0.53, 0.866, 18.582], [0.531, 5.586, 18.586], [-0.874, 3.243, 18.575], [-0.884, 7.958, 18.598], [3.47, 5.598, 18.574], [1.242, 9.112, 20.853], [-3.1, 6.745, 20.844], [1.242, 4.385, 20.855], [-0.174, 11.517, 20.854], [-0.176, 2.068, 20.851], [-0.174, 6.79, 20.857], [-1.643, 4.407, 20.893], [-1.643, 9.135, 20.89], [2.703, 6.77, 20.889], [2.705, 4.407, 23.112], [2.707, 9.133, 23.112], [-1.642, 6.768, 23.109], [-0.173, 9.106, 23.14], [4.179, 6.746, 23.135], [-0.167, 4.384, 23.141], [1.24, 11.516, 23.142], [1.236, 2.062, 23.138], [1.238, 6.788, 23.144], [1.958, 3.224, 25.416], [1.952, 7.958, 25.417], [-2.39, 5.59, 25.434], [0.529, 10.317, 25.401], [0.54, 0.856, 25.408], [0.529, 5.589, 25.415], [-0.882, 3.221, 25.427], [-0.886, 7.94, 25.433], [3.472, 5.587, 25.418]]}, "structure_relaxed_in_r2scan": {"lattice_angstrom": [[4.346, 7.089, 0.0], [-4.346, 7.089, 0.0], [-1.618, 1.013, 44.416]], "species": ["Ge", "Ge", "Ge", "Ge", "Ge", "Ge", "Nb", "Nb", "Nb", "Nb", "Nb", "Nb", "Ge", "Ge", "Ge", "Ge", "Ge", "Ge", "Se", "Nb", "Cd", "Se", "Se", "Cd", "Cd", "Se", "Se", "Se", "Se", "Cd", "Cd", "Cd", "Se", "Cd", "Se", "Cd", "Se", "Cd", "Se", "Cd", "Se", "Cd", "Se", "Cd", "Se", "Cd", "Se", "Cd", "Se", "Cd", "Se", "Cd", "Se", "Cd", "Se", "Cd", "Se", "Cd", "Se", "Cd", "Se", "Cd", "Se", "Cd", "Se", "Se", "Cd", "Se", "Cd", "Cd", "Se", "Se", "Se", "Nb", "Ge", "Ge", "Ge", "Ge", "Nb", "Ge", "Nb", "Ge", "Nb", "Ge", "Ge", "Ge", "Nb", "Ge", "Nb", "Ge", "Ge", "Nb", "Ge", "Ge", "Ge", "Nb", "Nb", "Nb", "Ge", "Ge", "Ge", "Ge", "Ge", "Ge", "Ge", "Ge", "Ge", "Nb", "Nb", "Nb", "Nb", "Nb", "Nb", "Ge", "Ge", "Ge", "Ge", "Ge", "Ge", "Ge", "Ge", "Ge", "Nb", "Nb", "Nb", "Ge", "Ge", "Ge"], "cartesian_positions_angstrom": [[2.828, 8.082, -16.748], [-2.849, 8.138, -16.745], [-1.443, 10.467, -16.706], [1.418, 10.506, -16.706], [-1.47, 5.726, -16.645], [1.465, 5.76, -16.658], [0.006, 12.868, -16.739], [-0.012, 3.372, -16.692], [-0.004, 8.11, -16.673], [-0.009, 1.032, -14.666], [0.001, 10.474, -14.429], [-0.004, 5.768, -14.398], [1.502, 3.467, -14.423], [-1.506, 3.423, -14.426], [-2.945, 5.803, -14.36], [2.957, 5.77, -14.338], [1.444, 8.13, -14.306], [-1.444, 8.123, -14.297], [0.014, 2.467, -12.518], [-0.001, 8.08, -12.019], [-0.021, 13.837, -11.967], [0.017, 10.777, -11.771], [0.024, 5.536, -11.771], [1.873, 3.651, -10.706], [-1.842, 3.696, -10.702], [2.2, 7.97, -10.596], [-2.2, 7.93, -10.606], [-2.136, 4.401, -8.149], [2.136, 4.397, -8.162], [-2.111, 7.052, -8.107], [2.114, 7.05, -8.117], [0.001, 3.479, -6.865], [0.0, 0.824, -6.92], [-0.002, 10.664, -6.92], [0.003, 8.006, -6.859], [0.0, 14.177, -4.391], [0.0, 11.513, -4.391], [0.0, 7.088, -4.391], [0.0, 4.424, -4.391], [-2.173, 10.633, -3.136], [-2.173, 7.968, -3.136], [2.173, 10.633, -3.136], [2.173, 7.968, -3.136], [-2.173, 7.088, -0.627], [-2.173, 4.424, -0.627], [2.173, 7.088, -0.627], [2.173, 4.424, -0.627], [0.0, 10.633, 0.627], [0.0, 7.968, 0.627], [0.0, 3.544, 0.627], [0.0, 0.879, 0.627], [0.0, 7.088, 3.136], [0.0, 4.424, 3.136], [0.0, 14.177, 3.136], [0.0, 11.513, 3.136], [2.173, 10.633, 4.391], [2.173, 7.968, 4.391], [-2.173, 10.633, 4.391], [-2.173, 7.968, 4.391], [2.218, 7.114, 6.936], [2.284, 4.436, 6.887], [-2.185, 7.132, 6.92], [-2.33, 4.447, 6.898], [-0.027, 3.468, 7.505], [0.013, 7.815, 8.207], [0.016, 0.981, 8.218], [-0.032, 10.476, 8.41], [-0.372, 12.092, 10.433], [-0.426, 6.631, 10.688], [-0.036, 1.718, 10.897], [-1.276, 4.174, 11.296], [-1.709, 8.846, 11.432], [1.907, 7.784, 11.645], [0.575, 10.272, 11.777], [-0.311, 11.654, 13.764], [1.304, 4.454, 13.872], [-3.04, 6.769, 13.973], [-0.076, 1.954, 13.924], [-1.621, 4.402, 13.935], [-0.149, 6.668, 14.062], [-1.592, 9.128, 14.029], [1.169, 9.167, 14.068], [2.672, 6.798, 14.174], [1.236, 11.495, 16.19], [-0.143, 4.371, 16.19], [-0.116, 13.817, 16.265], [2.729, 4.392, 16.304], [1.254, 2.05, 16.23], [2.727, 9.099, 16.275], [1.241, 6.758, 16.315], [-0.203, 9.098, 16.303], [-1.625, 6.75, 16.376], [1.949, 3.204, 18.559], [1.971, 7.936, 18.568], [-2.397, 5.542, 18.57], [0.558, 10.3, 18.574], [0.558, 0.852, 18.577], [0.535, 5.571, 18.582], [-0.856, 3.229, 18.541], [-0.863, 7.948, 18.603], [3.487, 5.582, 18.56], [1.26, 9.102, 20.858], [-3.083, 6.735, 20.848], [1.258, 4.372, 20.854], [-0.167, 11.503, 20.852], [-0.167, 2.055, 20.85], [-0.161, 6.777, 20.864], [-1.625, 4.391, 20.878], [-1.632, 9.124, 20.882], [2.719, 6.758, 20.876], [2.719, 4.396, 23.113], [2.724, 9.124, 23.12], [-1.628, 6.755, 23.11], [-0.168, 9.092, 23.135], [4.186, 6.738, 23.126], [-0.16, 4.373, 23.135], [1.251, 11.51, 23.132], [1.248, 2.058, 23.129], [1.252, 6.782, 23.135], [1.972, 3.214, 25.427], [1.961, 7.957, 25.416], [-2.387, 5.586, 25.44], [0.531, 10.314, 25.394], [0.547, 0.845, 25.411], [0.553, 5.579, 25.395], [-0.878, 3.213, 25.426], [-0.882, 7.924, 25.444], [3.474, 5.574, 25.415]]}}], "notes_on_the_results": {"notes": ["in cell 1 the two interfaces together are rich in the semiconductor's anions, as the search could choose among a face's endings and add atoms; a real contact with fewer to draw on could have another barrier", "at electron barriers under 0.16 eV the Fermi level is inside r²SCAN's own conduction band, whose electrons may hold the barrier up", "the search could add or remove atoms at the chemical potentials given, as if from a reservoir, and the interface energy includes what that gained; had the two crystals been their only source, with pure elements left over, the same cells would give 1.68 J/m², or less if those elements reacted in turn", "the calculated gap is 0.2 to 0.4 eV narrower than the measured one"]}, "run_times": ["structure search with the learned potential PET-MAD (128 atoms): 739 s on 16 vCPUs (AMD EPYC).", "r²SCAN relaxation in our DFT code (128 atoms): 281 s on 16 vCPUs (AMD EPYC).", "r²SCAN single point in our DFT code (128 atoms): 1,815 s on 16 vCPUs (Intel Xeon)."]}